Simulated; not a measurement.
{"title": "Re dissolved in CsCl-type RuSi", "series": ["Guests in CsCl-type RuSi, between the sites", "Guests in CsCl-type RuSi, on the Ru site", "Guests in CsCl-type RuSi, on the Si site", "Re in silicides, between the sites", "Re in silicides, on a metal's site", "Re in silicides, on a non-metal's site"], "method": "Plane-wave PAW DFT in our DFT code, in a neutral periodic cell of the ideal crystal, of fixed size, at 0 K, with no zero-point energy or spin–orbit coupling. The learned potential PET-OMat-S 1.0 proposed starting structures, and gives none of the values. r²SCAN relaxed them with quicker settings: a 2×2×2 k-mesh, a smearing of 0.2 eV, coarser grids, larger cores for a host's late metals, and plane waves that fade out around 390 eV. r²SCAN's energies are single points at those structures, on a 6×6×6 mesh (interpolated from a coarser one) with that cutoff at 450 eV and a search for lower electronic and magnetic states, and are extrapolated from a smearing of 0.1 eV to none. PBEsol, RPBE and optB86b-vdW gave single points on the coarse mesh, with spin only where r²SCAN has moments and with those structures stretched to each one's own lattice, and take r²SCAN's correction for the mesh.", "definitions": "A solution energy is that of putting one guest atom in the crystal, and is positive where that costs energy. The guest comes from hexagonal close-packed Re. A removed host atom goes to a reservoir at either of two limits. Each is where the host meets that pure element (hexagonal close-packed Ru; diamond-cubic Si) or, if that comes first, where the other element's vacancies cost nothing. Each method has its own limits, which are named as in r²SCAN. These are outer bounds, which ignore antisites, the host's other compounds and any that the guest would form. A relaxation volume is by how much the defect would swell a free crystal, from the cell's pressure. The strain energy is roughly what that swelling would take off the solution energy, and hasn't been taken off. A route's highest saddle includes the making of any vacancy, and so is its activation energy in equilibrium, along its easiest direction. Routes and sites that aren't listed aren't compared, and may be lower.", "known_errors": "These solution energies haven't been checked against measurements. Interstitials' barriers in compounds haven't been checked against measurements. In compounds, activation energies were on average 51% off the measured ones, and 9 of 10 were too high. That misses our mark for the values. In tests, a final mesh 1.6 times as dense moved 9 solution energies by 0.03 eV on average (0.9% of their size, and 0.06 eV at most). Cells of twice the size moved 15 solution energies by 0.05 eV on average (1.4% of their size, and 0.19 eV at most). VASP in our DFT code's place moved 9 solution energies by 0.01 eV on average (0.3% of their size, and 0.03 eV at most).", "doubts": ["Some of these results are doubtful; see the notes after them."], "host": {"name": "CsCl-type RuSi", "structure": "CsCl type", "space_group": "Pm-3m (221)", "r²SCAN lattice constants, Å": [2.914, 2.914, 2.914], "r²SCAN bulk modulus, GPa": 279, "supercell": "108 sites, at least 12.36 Å from their images", "formation energy, eV per atom": {"r²SCAN": -0.65, "PBEsol": -0.71, "RPBE": -0.6, "optB86b-vdW": -0.59}, "r²SCAN mean Bader charges, e": {"Ru": -0.78, "Si": 0.78}, "r²SCAN chemical potentials, in eV from the pure elements'": {"Si-rich": {"Ru": -1.3, "Si": 0.0}}}, "sites": {"on the Ru site": {"solution energy, eV": {"against pure Ru": {"r²SCAN": 0.67, "PBEsol": 0.69, "RPBE": 0.7, "optB86b-vdW": 0.67}, "Ru-rich (where Si vacancies cost nothing)": {"PBEsol": 0.18, "RPBE": -0.03, "optB86b-vdW": 0.1}, "Si-rich": {"r²SCAN": -0.62, "PBEsol": -0.74, "RPBE": -0.5, "optB86b-vdW": -0.5}}, "in r²SCAN": {"guest's nearest atoms' distances, Å": {"Si": [2.52, 2.52, 2.52, 2.52, 2.52, 2.52, 2.52, 2.52], "Ru": [2.95, 2.95, 2.95, 2.95, 2.95, 2.95]}, "guest's Bader charge, e": -0.82, "guest's Bader volume, Å³": 16.3, "guest's moment, μB": 0.0, "relaxation volume, Å³": 0.8, "those distances in the perfect crystal, Å": {"Si": [2.52, 2.52, 2.52, 2.52, 2.52, 2.52, 2.52, 2.52], "Ru": [2.91, 2.91, 2.91, 2.91, 2.91, 2.91]}, "guest's distance from the site, Å": 0.0, "largest move of a host atom, Å": 0.04, "strain energy of the fixed cell, eV": 0.0, "atoms around the guest (x y z from it, Å)": "Si 1.45 -1.45 1.45; Si -1.45 -1.45 1.45; Si -1.45 1.45 1.45; Si 1.45 1.45 1.45; Si -1.45 -1.45 -1.45; Si 1.45 -1.45 -1.45; Si 1.45 1.45 -1.45; Si -1.45 1.45 -1.45; Ru 0.00 0.00 -2.95; Ru 0.00 0.00 2.95; Ru 0.00 2.95 0.00; Ru 2.95 0.00 0.00; Ru -2.95 0.00 0.00; Ru 0.00 -2.95 0.00"}}, "on the Si site": {"solution energy, eV": {"against pure Si": {"r²SCAN": 3.33, "PBEsol": 3.83, "RPBE": 3.41, "optB86b-vdW": 3.56}, "Ru-rich (where Si vacancies cost nothing)": {"r²SCAN": 3.06, "PBEsol": 2.91, "RPBE": 2.94, "optB86b-vdW": 2.96}, "Si-rich": {"r²SCAN": 3.33, "PBEsol": 3.83, "RPBE": 3.41, "optB86b-vdW": 3.56}}, "agreement": "r²SCAN, PBEsol, RPBE and optB86b-vdW put its value against pure Si from 3.33 to 3.83 eV, a spread of 15% of r²SCAN's value.", "in r²SCAN": {"guest's nearest atoms' distances, Å": {"Ru": [2.58, 2.58, 2.58, 2.58, 2.58, 2.58, 2.58, 2.58], "Si": [2.91, 2.91, 2.91, 2.91, 2.91, 2.91]}, "guest's Bader charge, e": 0.37, "guest's Bader volume, Å³": 13.5, "guest's moment, μB": 1.42, "relaxation volume, Å³": 6.3, "those distances in the perfect crystal, Å": {"Ru": [2.52, 2.52, 2.52, 2.52, 2.52, 2.52, 2.52, 2.52], "Si": [2.91, 2.91, 2.91, 2.91, 2.91, 2.91]}, "guest's distance from the site, Å": 0.0, "largest move of a host atom, Å": 0.06, "strain energy of the fixed cell, eV": 0.03, "atoms around the guest (x y z from it, Å)": "Ru -1.49 -1.49 -1.49; Ru -1.49 1.49 1.49; Ru 1.49 1.49 -1.49; Ru 1.49 -1.49 1.49; Ru -1.49 -1.49 1.49; Ru 1.49 1.49 1.49; Ru -1.49 1.49 -1.49; Ru 1.49 -1.49 -1.49; Si 0.00 0.00 2.91; Si 0.00 0.00 -2.91; Si -2.91 0.00 0.00; Si 0.00 -2.91 0.00; Si 0.00 2.91 0.00; Si 2.91 0.00 0.00"}}, "added, as an interstitial": {"solution energy, eV": {"r²SCAN": 7.79, "PBEsol": 7.79, "RPBE": 7.17, "optB86b-vdW": 7.34}, "agreement": "r²SCAN, PBEsol, RPBE and optB86b-vdW put it from 7.17 to 7.79 eV, a spread of 8% of r²SCAN's value.", "in r²SCAN": {"form": "The guest is on a site of Ru, 0.05 Å from its centre. Empty or shared site: Ru (4.1 Å from the guest). An atom of Ru (3.0 Å from the guest) lies off the sites, 2.17 Å from an atom of Si. An atom of Ru (5.2 Å from the guest) lies off the sites, 2.17 Å from an atom of Si.", "guest's nearest atoms' distances, Å": {"Si": [2.54, 2.54, 2.55, 2.55, 2.55, 2.55, 2.56, 2.56], "Ru": [2.96, 2.96, 2.96, 3.0, 3.0, 3.0, 3.0]}, "guest's Bader charge, e": -0.6, "guest's Bader volume, Å³": 16.2, "guest's moment, μB": 0.0, "relaxation volume, Å³": 28.2, "atoms around the guest (x y z from it, Å)": "Si -1.49 1.49 1.43; Si -1.49 1.49 -1.43; Si 1.43 1.53 1.46; Si 1.43 1.53 -1.46; Si -1.53 -1.43 1.46; Si -1.53 -1.43 -1.46; Si 1.27 -1.27 -1.83; Si 1.27 -1.27 1.83; Ru -2.96 0.06 0.00; Ru -0.06 2.96 0.00; Ru 2.09 -2.09 0.00; Ru -0.10 0.10 3.00; Ru -0.10 0.10 -3.00; Ru -0.27 -2.99 0.00; Ru 2.99 0.27 0.00", "strain energy of the fixed cell, eV": 0.52}}}, "compared": {"Ru-rich (where Si vacancies cost nothing)": {"lowest of these sites": {"r²SCAN": "Ru site", "PBEsol": "Ru site", "RPBE": "Ru site", "optB86b-vdW": "Ru site"}, "each route's highest saddle over the guest on its lowest site, eV": {"as an interstitial": {"r²SCAN": 9.55, "PBEsol": 8.92, "RPBE": 8.34, "optB86b-vdW": 8.43}, "by Ru vacancies": {"r²SCAN": 5.65, "PBEsol": 5.99, "RPBE": 5.26, "optB86b-vdW": 5.59}, "by Si vacancies": {"r²SCAN": 5.67, "PBEsol": 4.65, "RPBE": 4.61, "optB86b-vdW": 4.41}}, "lowest of these routes": {"r²SCAN": "by Ru vacancies", "PBEsol": "by Si vacancies", "RPBE": "by Si vacancies", "optB86b-vdW": "by Si vacancies"}}, "Si-rich": {"lowest of these sites": {"r²SCAN": "Ru site", "PBEsol": "Ru site", "RPBE": "Ru site", "optB86b-vdW": "Ru site"}, "each route's highest saddle over the guest on its lowest site, eV": {"as an interstitial": {"r²SCAN": 9.82, "PBEsol": 9.84, "RPBE": 8.81, "optB86b-vdW": 9.03}, "by Ru vacancies": {"r²SCAN": 5.38, "PBEsol": 5.07, "RPBE": 4.79, "optB86b-vdW": 4.99}, "by Si vacancies": {"r²SCAN": 6.48, "PBEsol": 7.41, "RPBE": 6.02, "optB86b-vdW": 6.22}}, "lowest of these routes": {"r²SCAN": "by Ru vacancies", "PBEsol": "by Ru vacancies", "RPBE": "by Ru vacancies", "optB86b-vdW": "by Ru vacancies"}}}, "notes_on_the_results": {"doubts": ["In r²SCAN the guest and a vacancy on the Si sites still attract by 0.23 eV when 5.05 Å apart. If that comes from the cell's size, that site's solution, binding and activation energies are off by up to as much.", "The route by Si vacancies has doubts, which its own record lists."]}, "run_times": ["r²SCAN relaxation of the perfect supercell, in our DFT code (108 atoms): 90 s on 16 vCPUs (Intel Xeon).", "r²SCAN single points at the full cutoff, on the fine mesh with a search for lower electronic states, and on the coarse mesh, in our DFT code, 9 runs (108 to 109 atoms): 30 to 53 s each on one H100.", "single points in PBEsol, RPBE, optB86b-vdW, in our DFT code, 4 runs (108 to 109 atoms): 10 to 28 s each on one H100.", "relaxations of a reference crystal or molecule in each functional, in our DFT code, 8 runs (2 to 8 atoms): 6 to 14 s each on 8 vCPUs (AMD EPYC).", "a search for single sites' forms with the learned potential PET-OMat-S 1.0, which only proposes structures, 2 runs (108 atoms): 40 to 56 s each on 4 vCPUs (AMD EPYC).", "r²SCAN relaxations of one site, in our DFT code, 2 runs (108 atoms): 175 to 218 s each on 8 vCPUs (AMD EPYC 9755).", "a search for forms and paths with the learned potential PET-OMat-S 1.0, which only proposes structures (109 atoms): 758 s on 8 vCPUs (Intel Xeon).", "a stretch of the search for the lowest path, which is many r²SCAN relaxations and elastic bands, in our DFT code (109 atoms): 502 s on one H100."]}